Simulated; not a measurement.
{"formula": "BaInTe2", "space_group": "P2_1/c", "property": "electric field gradients and quadrupole couplings", "method": {"name": "r²SCAN+rVV10", "program": "dft", "known_error": "In our tests on 74 crystals, 83 quadrupole couplings of various elements lay typically 10% from the measured ones, and within 25% four times in five, though small ones can be far off."}, "notes": ["The gradients are for atoms at rest. Vzz is the tensor's principal value of largest size. A coupling is the size of eQVzz/h, for the isotope's tabulated quadrupole moment Q (Stone, IAEA, INDC(NDS)-0833, 2021). A site's number counts its element's sites in the structure's order.", "Spin–orbit coupling is left out, which can move the gradients at and beside In and Te. In our tests it moved some heavy elements' by next to nothing, and Bi's in Bi₂Se₃ by over half."], "caution": "Some of these results are doubtful; see the notes after them.", "values": {"sites": {"Ba": {"Vzz_1e21_V_per_m2": -2.86, "asymmetry": 0.72, "isotope": "137Ba", "quadrupole_coupling_size_MHz": 16.3, "highest_NQR_line_MHz": 8.85}, "In": {"Vzz_1e21_V_per_m2": -7.06, "asymmetry": 0.57, "Vzz_axis": "at 14° to its shortest bond (to Te)", "isotope": "115In", "quadrupole_coupling_size_MHz": 132, "highest_NQR_line_MHz": 21.4}, "Te1": {"Vzz_1e21_V_per_m2": -22.0, "asymmetry": 0.74}, "Te2": {"Vzz_1e21_V_per_m2": 47.6, "asymmetry": 0.02}}}, "structure": {"cell": {"a": 8.396, "b": 9.925, "c": 8.314, "beta": 111.42}, "sites": [["Ba", "4e", 0.2426, 0.1194, 0.5031], ["In", "4e", 0.3016, 0.6768, 0.6114], ["Te", "4e", 0.0614, 0.6853, 0.8072], ["Te", "4e", 0.4622, 0.1005, 0.2174]], "relaxed_in": "r²SCAN+rVV10", "starting_structure": "a calculated one from the Alexandria database"}, "ground_state": {"method": "r²SCAN+rVV10", "program": "dft", "energy_above_hull_meV_per_atom": 134, "magnetic_order": "none"}, "notes_on_the_results": {"notes": ["By Löwdin's projections, In's p orbital along the axis of Vzz holds 0.57 electrons, and the two across it 0.48 each on average. These counts move charge from anions to cations, so they compare only between sites with like neighbours, and to about 0.03 electron. In our tests an imbalance of under 0.2 electron followed the gradient poorly.", "At Ba, Te1 and Te2, a coarser mesh of k-points may change the gradient by up to a quarter, or by 0.04 × 10²¹ V/m² where it is small.", "The remaining notes are on the crystal's structure and ground state.", "The ground state's bands, in r²SCAN+rVV10, touch or overlap only slightly, and that functional can close a real gap."]}, "run_times": {"this_property": ["r²SCAN+rVV10 single point with electric field gradients, 2 runs (16 atoms): 38 s (144 k-points) and 51 s (300 k-points) on 16 vCPUs (AMD EPYC).", "r²SCAN+rVV10 single point (16 atoms, 144 k-points): 50 s on 16 vCPUs (AMD EPYC).", "Together these used 37 vCPU-minutes."]}}